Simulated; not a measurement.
{"material": "YSi on H-terminated diamond(110)", "family": "contacts to diamond", "design": {"semiconductor": "diamond", "face": "(110)", "contact": "YSi", "termination": "H"}, "name": "YSi on H-terminated diamond(110)", "semiconductor": "diamond", "semiconductor_face": "(110)", "contact": "YSi", "contact_structure": "CrB type", "contact_space_group": "Cmcm", "spin": "none, so any magnetic order is left out", "terminating_element": "H", "segregated_element": null, "method": "Periodic cells of alternating semiconductor and contact, each with two interfaces and its own orientation of the contact, which takes the strain. The learned potential PET-MAD chose each cell's endings and arrangement. Our DFT code then relaxed all but the semiconductor's middle in r²SCAN (PAW, 480 eV). A barrier joins r²SCAN's Fermi level to the bulk's HSE06 band edges through the electrostatic potential in that middle, with spin–orbit coupling in the valence edge. It and the interface energy are means of the cell's two interfaces. The interface energy is against the bulk semiconductor and the strained contact, whose strain energy is the learned potential's, at the chemical potentials given, which are in the middle of any range that is left free, and against the pure element for any added atoms. That with no reservoir has each cell at the potentials that favour it least, of those that the two crystals allow. A relaxation has settled once its forces are under 0.12 eV/Å and the next step promises under 0.03 eV, or once they are under 0.35 eV/Å and two steps have gained under 0.03 eV.", "check_against_measurements": {"summary": "This method failed its comparison with measurements on such contacts. Against published hole barriers of 38 contacts on bare or terminated diamond, it was 0.62 eV off (root mean square), and 0.31 eV too high on average. The difference between two contacts or terminations was 0.66 eV off, which ties with the 0.67 eV of predicting none. Compounds and interface energies are unchecked. That comparison came before terminated faces were made to keep their order, and a rerun of most of those cases was no better. The calculated gap is 5.30 eV, against a measured 5.47 (as quoted by Baumann and Nemanich, Journal of Applied Physics 83, 2072, 1998). So these values are this method's, and aren't known to be a real contact's.", "properties": {}}, "notes": ["with one cell, the barrier is that of the arrangement found, and another search could give a different one", "every interface is clean and at 0 K; the search lets the outer 3 to 4 Å of each crystal mix, which for a reactive metal can take up most or all of the contact, as that may be only 11 Å thick", "the search is short and can miss the lowest arrangement, and the barriers have no image lowering or band bending", "the k-mesh is shifted to leave out the zone's centre, so states at a band's very edge aren't sampled; a negative barrier means that the Fermi level lies in the band, and its size is rough", "VASP supplied the band edges' small steps from the k-mesh to the true extrema, and the spin–orbit shift", "each face has one terminating atom for each of its outer atoms, and the search favoured arrangements that keep that layer on it under the contact"], "caution": "Some of these results are doubtful; see the notes after them.", "electron_barrier_eV": 4.91, "hole_barrier_eV": 0.38, "hse06_band_gap_eV": 5.3, "interface_energy_J_per_m2": 0.59, "interface_energy_with_no_reservoir_J_per_m2": 0.59, "values_are": "means over the cells", "cells_without_a_result": 0, "barrier_standard_error_eV": 0.14, "barrier_standard_error_is": "from the 0.14 eV by which such a contact's cells usually scatter", "chemical_potentials_against_the_elements_eV": {"C": 0.0, "Y": -0.92, "Si": -0.92}, "cells": [{"contact_face": "(021)", "contact_strains_percent": [1.7, -5.5], "area_angstrom2": 53.8, "formula": "C180H24Si16Y16", "electron_barrier_eV": 4.91, "hole_barrier_eV": 0.38, "interface_energy_J_per_m2": 0.59, "k_mesh": [6, 2, 1], "largest_force_eV_per_angstrom": 0.209, "relaxation_settled": true, "thickest_mixed_layer_angstrom": 0.0, "contact_atoms": 32, "contact_atoms_over_3.6_angstrom_from_the_semiconductors": 32, "structure_from_the_learned_potential": {"lattice_angstrom": [[2.518, 3.561, 0.0], [-10.071, 7.121, 0.0], [-1.262, -1.853, 37.116]], "species": ["Si", "Si", "Si", "Si", "Y", "Y", "Y", "Y", "Si", "Si", "H", "H", "H", "H", "H", "H", "H", "H", "H", "H", "H", "H", "C", "C", "C", "C", "C", "C", "C", "C", "C", "C", "C", "C", "C", "C", "C", "C", "C", "C", "C", "C", "C", "C", "C", "C", "C", "C", "C", "C", "C", "C", "C", "C", "C", "C", "C", "C", "C", "C", "C", "C", "C", "C", "C", "C", "C", "C", "C", "C", "C", "C", "C", "C", "C", "C", "C", "C", "C", "C", "C", "C", "C", "C", "C", "C", "C", "C", "C", "C", "C", "C", "C", "C", "C", "C", "C", "C", "C", "C", "C", "C", "C", "C", "C", "C", "C", "C", "C", "C", "C", "C", "C", "C", "C", "C", "C", "C", "C", "C", "C", "C", "C", "C", "C", "C", "C", "C", "C", "C", "C", "C", "C", "C", "C", "C", "C", "C", "C", "C", "C", "C", "C", "C", "C", "C", "C", "C", "C", "C", "C", "C", "C", "C", "C", "C", "C", "C", "C", "C", "C", "C", "C", "C", "C", "C", "C", "C", "C", "C", "C", "C", "C", "C", "C", "C", "C", "C", "C", "C", "C", "C", "C", "C", "C", "C", "C", "C", "C", "C", "C", "C", "C", "C", "C", "C", "C", "C", "C", "C", "C", "C", "H", "H", "H", "H", "H", "H", "H", "H", "H", "H", "H", "H", "Si", "Si", "Y", "Y", "Y", "Y", "Si", "Si", "Si", "Si", "Y", "Y", "Y", "Y", "Si", "Si", "Si", "Si", "Y", "Y", "Y", "Y"], "cartesian_positions_angstrom": [[0.736, 4.406, -16.365], [-5.558, 6.186, -16.361], [-3.652, 4.834, -15.744], [-7.43, 10.177, -15.744], [-1.146, 5.732, -14.476], [-7.443, 7.513, -14.471], [-0.029, 2.272, -14.375], [-3.803, 7.612, -14.369], [-3.677, 4.853, -13.36], [-7.459, 10.194, -13.359], [-5.027, 6.805, -10.323], [-6.293, 4.767, -10.321], [-2.515, 6.808, -10.328], [0.012, 3.25, -10.33], [-2.521, 3.253, -10.322], [-1.259, 1.205, -10.331], [-7.549, 6.811, -10.316], [-3.777, 4.758, -10.318], [-1.267, 4.759, -10.321], [-7.536, 10.365, -10.324], [-8.82, 8.332, -10.332], [-6.291, 8.336, -10.331], [-2.52, 2.652, -9.41], [-6.297, 5.362, -9.405], [-5.039, 6.211, -9.406], [-3.778, 5.359, -9.407], [-1.26, 1.797, -9.414], [-2.519, 6.216, -9.41], [-1.262, 5.358, -9.409], [0.001, 2.653, -9.413], [1.26, 1.798, -9.41], [-7.553, 6.211, -9.403], [-6.291, 8.919, -9.409], [-7.55, 9.774, -9.408], [-3.778, 8.011, -8.178], [-5.035, 7.124, -8.18], [-8.814, 8.008, -8.178], [-7.554, 7.123, -8.176], [-3.778, 4.448, -8.176], [-5.038, 3.562, -8.177], [-2.521, 3.562, -8.178], [1.26, 4.448, -8.182], [-6.296, 8.009, -8.179], [-0.001, 0.001, -8.179], [-1.261, 4.445, -8.18], [-0.001, 3.564, -8.182], [-6.292, 5.342, -6.918], [-3.781, 5.34, -6.918], [-5.037, 6.233, -6.919], [-7.554, 6.226, -6.919], [-8.812, 8.902, -6.921], [-6.296, 8.901, -6.92], [-1.26, 5.343, -6.921], [-7.553, 9.793, -6.92], [-1.261, 1.78, -6.923], [-2.519, 2.673, -6.918], [-2.522, 6.23, -6.918], [0.002, 2.672, -6.922], [-5.037, 7.12, -5.66], [-3.777, 4.449, -5.658], [-3.778, 8.009, -5.659], [-5.036, 3.563, -5.663], [-6.294, 8.012, -5.662], [-2.517, 3.561, -5.66], [-7.555, 7.122, -5.661], [-1.263, 4.451, -5.661], [-8.812, 8.013, -5.664], [-0.002, 3.565, -5.664], [0.002, 0.002, -5.659], [1.259, 4.451, -5.662], [-5.04, 6.23, -4.402], [-3.781, 5.341, -4.399], [-2.518, 2.669, -4.403], [-1.26, 5.341, -4.403], [-7.553, 9.794, -4.402], [-2.52, 6.231, -4.407], [1.261, 1.78, -4.404], [-6.3, 5.342, -4.403], [-7.555, 6.234, -4.402], [0.001, 2.673, -4.405], [-1.256, 1.78, -4.402], [-6.295, 8.904, -4.403], [-7.553, 7.121, -3.147], [-6.294, 8.011, -3.147], [-2.518, 7.121, -3.147], [-3.777, 4.451, -3.147], [-5.036, 7.121, -3.147], [-3.777, 8.011, -3.147], [-2.518, 3.561, -3.147], [-1.259, 4.451, -3.147], [-7.553, 10.682, -3.147], [-8.812, 8.011, -3.147], [0.0, 3.561, -3.147], [-1.259, 0.89, -3.147], [-6.294, 8.902, -1.888], [-7.553, 6.231, -1.888], [-3.777, 5.341, -1.888], [-2.518, 6.231, -1.888], [-6.294, 5.341, -1.888], [-5.036, 6.231, -1.888], [-1.259, 5.341, -1.888], [-2.518, 2.67, -1.888], [-8.812, 8.902, -1.888], [-7.553, 9.792, -1.888], [-1.259, 1.78, -1.888], [0.0, 2.67, -1.888], [-7.553, 7.121, -0.629], [-6.294, 8.011, -0.629], [-2.518, 7.121, -0.629], [-3.777, 4.451, -0.629], [-5.036, 7.121, -0.629], [-3.777, 8.011, -0.629], [-2.518, 3.561, -0.629], [-1.259, 4.451, -0.629], [-7.553, 10.682, -0.629], [-8.812, 8.011, -0.629], [0.0, 3.561, -0.629], [1.259, 4.451, -0.629], [-6.294, 8.902, 0.629], [-7.553, 6.231, 0.629], [-3.777, 5.341, 0.629], [-2.518, 6.231, 0.629], [-6.294, 5.341, 0.629], [-5.036, 6.231, 0.629], [-1.259, 5.341, 0.629], [-2.518, 2.67, 0.629], [-8.812, 8.902, 0.629], [-7.553, 9.792, 0.629], [-1.259, 1.78, 0.629], [0.0, 2.67, 0.629], [-7.553, 7.121, 1.888], [-6.294, 8.011, 1.888], [-2.518, 7.121, 1.888], [-3.777, 4.451, 1.888], [-5.036, 7.121, 1.888], [-3.777, 8.011, 1.888], [-2.518, 3.561, 1.888], [-1.259, 4.451, 1.888], [-7.553, 10.682, 1.888], [-8.812, 8.011, 1.888], [0.0, 3.561, 1.888], [1.259, 4.451, 1.888], [-6.294, 8.902, 3.147], [-7.553, 6.231, 3.147], [-3.777, 5.341, 3.147], [-2.518, 6.231, 3.147], [-6.294, 5.341, 3.147], [-5.036, 6.231, 3.147], [-1.259, 5.341, 3.147], [-2.518, 2.67, 3.147], [-8.812, 8.902, 3.147], [-7.553, 9.792, 3.147], [-1.259, 1.78, 3.147], [0.0, 2.67, 3.147], [-8.809, 8.013, 4.404], [-2.517, 3.56, 4.403], [-5.033, 7.122, 4.402], [-3.776, 4.451, 4.404], [1.262, 4.447, 4.403], [-1.258, 4.449, 4.403], [0.001, 3.56, 4.403], [-5.034, 3.561, 4.404], [-7.551, 7.12, 4.404], [-3.774, 8.011, 4.402], [-6.293, 8.01, 4.402], [-10.066, 7.119, 4.403], [-8.814, 8.902, 5.664], [-2.513, 2.672, 5.662], [-5.032, 6.232, 5.66], [-3.774, 5.342, 5.663], [-0.001, 2.671, 5.66], [-1.253, 5.342, 5.66], [-7.551, 9.788, 5.662], [-1.257, 1.777, 5.663], [-2.514, 6.228, 5.661], [-7.548, 6.231, 5.664], [-6.289, 8.9, 5.661], [-6.29, 5.34, 5.66], [-10.068, 7.125, 6.919], [-8.808, 8.005, 6.921], [-2.512, 3.566, 6.922], [-1.254, 4.448, 6.918], [-5.032, 7.122, 6.922], [-6.286, 8.008, 6.921], [0.003, 3.565, 6.92], [-3.774, 8.005, 6.919], [-7.546, 7.128, 6.923], [1.263, 4.447, 6.924], [-5.03, 3.565, 6.921], [-3.771, 4.448, 6.922], [-7.547, 9.774, 8.148], [-1.255, 5.358, 8.148], [-5.031, 6.211, 8.148], [-3.77, 5.36, 8.148], [-2.516, 2.654, 8.152], [-6.29, 8.918, 8.152], [1.265, 1.798, 8.149], [-2.512, 6.213, 8.148], [-6.29, 5.359, 8.148], [0.005, 2.65, 8.149], [-1.257, 1.798, 8.153], [-7.55, 6.21, 8.149], [-7.546, 10.371, 9.062], [-8.804, 8.324, 9.064], [-2.528, 3.255, 9.063], [-3.765, 4.761, 9.059], [-1.255, 4.759, 9.061], [-5.029, 6.804, 9.066], [-6.29, 4.761, 9.062], [-7.551, 6.811, 9.062], [-2.516, 6.812, 9.061], [-6.294, 8.324, 9.069], [0.009, 3.25, 9.062], [-1.252, 1.203, 9.07], [-7.683, 10.28, 12.082], [-3.902, 4.939, 12.081], [-7.564, 7.524, 13.101], [-1.266, 5.744, 13.106], [-0.146, 2.284, 13.198], [-3.922, 7.624, 13.19], [-7.714, 10.305, 14.471], [-3.937, 4.964, 14.469], [-5.805, 8.956, 15.088], [-2.028, 3.616, 15.092], [0.503, 4.492, 16.28], [-5.791, 6.272, 16.279], [-2.259, 6.448, 16.413], [-8.552, 8.227, 16.412], [-5.995, 9.09, 17.571], [-2.219, 3.75, 17.572], [-4.112, 7.757, 18.275], [-0.335, 2.416, 18.274], [-7.852, 10.399, 19.432], [-4.076, 5.058, 19.434], [-0.543, 5.235, 19.564], [-6.837, 7.015, 19.565]]}, "structure_relaxed_in_r2scan": {"lattice_angstrom": [[2.518, 3.561, 0.0], [-10.071, 7.121, 0.0], [-1.215, -1.885, 37.12]], "species": ["Si", "Si", "Si", "Si", "Y", "Y", "Y", "Y", "Si", "Si", "H", "H", "H", "H", "H", "H", "H", "H", "H", "H", "H", "H", "C", "C", "C", "C", "C", "C", "C", "C", "C", "C", "C", "C", "C", "C", "C", "C", "C", "C", "C", "C", "C", "C", "C", "C", "C", "C", "C", "C", "C", "C", "C", "C", "C", "C", "C", "C", "C", "C", "C", "C", "C", "C", "C", "C", "C", "C", "C", "C", "C", "C", "C", "C", "C", "C", "C", "C", "C", "C", "C", "C", "C", "C", "C", "C", "C", "C", "C", "C", "C", "C", "C", "C", "C", "C", "C", "C", "C", "C", "C", "C", "C", "C", "C", "C", "C", "C", "C", "C", "C", "C", "C", "C", "C", "C", "C", "C", "C", "C", "C", "C", "C", "C", "C", "C", "C", "C", "C", "C", "C", "C", "C", "C", "C", "C", "C", "C", "C", "C", "C", "C", "C", "C", "C", "C", "C", "C", "C", "C", "C", "C", "C", "C", "C", "C", "C", "C", "C", "C", "C", "C", "C", "C", "C", "C", "C", "C", "C", "C", "C", "C", "C", "C", "C", "C", "C", "C", "C", "C", "C", "C", "C", "C", "C", "C", "C", "C", "C", "C", "C", "C", "C", "C", "C", "C", "C", "C", "C", "C", "C", "C", "H", "H", "H", "H", "H", "H", "H", "H", "H", "H", "H", "H", "Si", "Si", "Y", "Y", "Y", "Y", "Si", "Si", "Si", "Si", "Y", "Y", "Y", "Y", "Si", "Si", "Si", "Si", "Y", "Y", "Y", "Y"], "cartesian_positions_angstrom": [[0.729, 4.406, -16.309], [-5.564, 6.186, -16.311], [-3.635, 4.821, -15.714], [-7.412, 10.162, -15.714], [-1.14, 5.728, -14.417], [-7.434, 7.507, -14.419], [-0.034, 2.274, -14.33], [-3.811, 7.616, -14.333], [-3.672, 4.849, -13.305], [-7.447, 10.186, -13.306], [-5.024, 6.806, -10.332], [-6.302, 4.76, -10.331], [-2.511, 6.801, -10.342], [0.014, 3.249, -10.343], [-2.517, 3.25, -10.336], [-1.258, 1.202, -10.338], [-7.555, 6.801, -10.333], [-3.788, 4.761, -10.334], [-1.266, 4.756, -10.335], [-7.54, 10.37, -10.335], [-8.814, 8.329, -10.342], [-6.29, 8.338, -10.34], [-2.515, 2.655, -9.42], [-6.297, 5.358, -9.417], [-5.038, 6.209, -9.418], [-3.779, 5.357, -9.419], [-1.256, 1.798, -9.422], [-2.518, 6.212, -9.423], [-1.257, 5.358, -9.422], [0.007, 2.656, -9.424], [1.265, 1.797, -9.423], [-7.554, 6.208, -9.416], [-6.292, 8.92, -9.417], [-7.547, 9.776, -9.418], [-3.779, 8.005, -8.188], [-5.036, 7.12, -8.188], [-8.812, 8.011, -8.188], [-7.554, 7.126, -8.188], [-3.778, 4.446, -8.188], [-5.037, 3.561, -8.19], [-2.516, 3.567, -8.188], [1.262, 4.449, -8.188], [-6.293, 8.008, -8.186], [0.002, 0.004, -8.185], [-1.258, 4.449, -8.188], [0.001, 3.567, -8.188], [-6.3, 5.337, -6.926], [-3.779, 5.337, -6.924], [-5.04, 6.226, -6.924], [-7.556, 6.231, -6.925], [-8.812, 8.903, -6.925], [-6.298, 8.902, -6.924], [-1.262, 5.343, -6.924], [-7.554, 9.791, -6.924], [-1.258, 1.782, -6.926], [-2.518, 2.672, -6.926], [-2.522, 6.232, -6.925], [0.001, 2.673, -6.925], [-5.039, 7.12, -5.667], [-3.779, 4.447, -5.665], [-3.78, 8.008, -5.668], [-5.039, 3.559, -5.667], [-6.296, 8.009, -5.668], [-2.518, 3.561, -5.667], [-7.556, 7.122, -5.667], [-1.262, 4.452, -5.667], [-8.813, 8.011, -5.67], [-0.003, 3.562, -5.667], [-0.001, 0.003, -5.671], [1.256, 4.452, -5.669], [-5.036, 6.229, -4.409], [-3.779, 5.341, -4.408], [-2.517, 2.671, -4.409], [-1.258, 5.344, -4.407], [-7.552, 9.792, -4.411], [-2.52, 6.229, -4.409], [1.258, 1.781, -4.412], [-6.297, 5.342, -4.41], [-7.554, 6.232, -4.408], [-0.001, 2.671, -4.409], [-1.259, 1.782, -4.408], [-6.293, 8.902, -4.411], [-7.553, 7.121, -3.147], [-6.294, 8.011, -3.147], [-2.518, 7.121, -3.147], [-3.777, 4.451, -3.147], [-5.036, 7.121, -3.147], [-3.777, 8.011, -3.147], [-2.518, 3.561, -3.147], [-1.259, 4.451, -3.147], [-7.553, 10.682, -3.147], [-8.812, 8.011, -3.147], [0.0, 3.561, -3.147], [-1.259, 0.89, -3.147], [-6.294, 8.902, -1.888], [-7.553, 6.231, -1.888], [-3.777, 5.341, -1.888], [-2.518, 6.231, -1.888], [-6.294, 5.341, -1.888], [-5.036, 6.231, -1.888], [-1.259, 5.341, -1.888], [-2.518, 2.67, -1.888], [-8.812, 8.902, -1.888], [-7.553, 9.792, -1.888], [-1.259, 1.78, -1.888], [0.0, 2.67, -1.888], [-7.553, 7.121, -0.629], [-6.294, 8.011, -0.629], [-2.518, 7.121, -0.629], [-3.777, 4.451, -0.629], [-5.036, 7.121, -0.629], [-3.777, 8.011, -0.629], [-2.518, 3.561, -0.629], [-1.259, 4.451, -0.629], [-7.553, 10.682, -0.629], [-8.812, 8.011, -0.629], [0.0, 3.561, -0.629], [1.259, 4.451, -0.629], [-6.294, 8.902, 0.629], [-7.553, 6.231, 0.629], [-3.777, 5.341, 0.629], [-2.518, 6.231, 0.629], [-6.294, 5.341, 0.629], [-5.036, 6.231, 0.629], [-1.259, 5.341, 0.629], [-2.518, 2.67, 0.629], [-8.812, 8.902, 0.629], [-7.553, 9.792, 0.629], [-1.259, 1.78, 0.629], [0.0, 2.67, 0.629], [-7.553, 7.121, 1.888], [-6.294, 8.011, 1.888], [-2.518, 7.121, 1.888], [-3.777, 4.451, 1.888], [-5.036, 7.121, 1.888], [-3.777, 8.011, 1.888], [-2.518, 3.561, 1.888], [-1.259, 4.451, 1.888], [-7.553, 10.682, 1.888], [-8.812, 8.011, 1.888], [0.0, 3.561, 1.888], [1.259, 4.451, 1.888], [-6.294, 8.902, 3.147], [-7.553, 6.231, 3.147], [-3.777, 5.341, 3.147], [-2.518, 6.231, 3.147], [-6.294, 5.341, 3.147], [-5.036, 6.231, 3.147], [-1.259, 5.341, 3.147], [-2.518, 2.67, 3.147], [-8.812, 8.902, 3.147], [-7.553, 9.792, 3.147], [-1.259, 1.78, 3.147], [0.0, 2.67, 3.147], [-8.81, 8.012, 4.408], [-2.519, 3.563, 4.408], [-5.035, 7.122, 4.408], [-3.778, 4.45, 4.408], [1.261, 4.449, 4.408], [-1.257, 4.448, 4.405], [0.002, 3.562, 4.406], [-5.037, 3.563, 4.406], [-7.552, 7.123, 4.408], [-3.778, 8.01, 4.406], [-6.293, 8.009, 4.406], [-10.067, 7.123, 4.407], [-8.812, 8.902, 5.665], [-2.517, 2.672, 5.666], [-5.034, 6.232, 5.666], [-3.776, 5.342, 5.664], [0.001, 2.672, 5.666], [-1.258, 5.341, 5.662], [-7.554, 9.792, 5.666], [-1.258, 1.78, 5.664], [-2.517, 6.231, 5.663], [-7.552, 6.233, 5.667], [-6.293, 8.901, 5.665], [-6.293, 5.341, 5.663], [-10.072, 7.127, 6.927], [-8.812, 8.009, 6.926], [-2.518, 3.567, 6.928], [-1.259, 4.45, 6.925], [-5.036, 7.126, 6.928], [-6.294, 8.009, 6.928], [0.0, 3.568, 6.926], [-3.776, 8.009, 6.927], [-7.553, 7.128, 6.929], [1.258, 4.452, 6.927], [-5.035, 3.563, 6.925], [-3.778, 4.449, 6.926], [-7.552, 9.775, 8.158], [-1.26, 5.36, 8.158], [-5.039, 6.212, 8.156], [-3.778, 5.362, 8.153], [-2.52, 2.651, 8.156], [-6.296, 8.918, 8.159], [1.262, 1.796, 8.16], [-2.519, 6.211, 8.156], [-6.298, 5.362, 8.158], [0.003, 2.653, 8.156], [-1.258, 1.8, 8.16], [-7.557, 6.212, 8.157], [-7.555, 10.371, 9.073], [-8.804, 8.333, 9.082], [-2.525, 3.252, 9.069], [-3.775, 4.769, 9.07], [-1.267, 4.766, 9.075], [-5.043, 6.801, 9.074], [-6.296, 4.77, 9.076], [-7.556, 6.812, 9.07], [-2.519, 6.809, 9.07], [-6.298, 8.324, 9.076], [0.007, 3.252, 9.07], [-1.25, 1.211, 9.079], [-7.709, 10.298, 12.045], [-3.934, 4.96, 12.045], [-7.573, 7.531, 13.076], [-1.279, 5.752, 13.074], [-0.173, 2.299, 13.156], [-3.95, 7.641, 13.157], [-7.749, 10.327, 14.457], [-3.972, 4.986, 14.456], [-5.819, 8.962, 15.055], [-2.042, 3.621, 15.053], [0.494, 4.499, 16.285], [-5.801, 6.279, 16.286], [-2.255, 6.442, 16.419], [-8.55, 8.223, 16.42], [-5.99, 9.083, 17.586], [-2.214, 3.742, 17.585], [-4.091, 7.74, 18.279], [-0.314, 2.4, 18.279], [-7.826, 10.382, 19.445], [-4.05, 5.041, 19.444], [-0.504, 5.204, 19.579], [-6.798, 6.984, 19.579]]}}], "notes_on_the_results": {"notes": ["at hole barriers under 0.59 eV the Fermi level is inside r²SCAN's own valence band, whose holes may hold the barrier up"]}, "run_times": ["structure search with the learned potential PET-MAD (236 atoms): 1,444 s on 16 vCPUs (AMD EPYC).", "r²SCAN relaxation in our DFT code (236 atoms): 318 s on 16 vCPUs (Intel Xeon).", "r²SCAN single point in our DFT code (236 atoms): 550 s on 16 vCPUs (Intel Xeon)."]}